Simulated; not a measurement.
{"formula": "Y2ZrInC", "space_group": "P4/mmm", "property": "plasma frequency and Fermi velocity", "method": {"name": "r²SCAN", "program": "The DFT code and BoltzTraP2 26.3.1", "known_error": "In our tests on 28 metals, its plasma frequencies missed the measured ones by 13% in the median and were mostly too high, most of all in the magnets Fe and FeSn, at 1.7 and 2.6 times the measured."}, "notes": ["BoltzTraP2 interpolated the bands from 180 irreducible k-points. The sums over the Fermi surface are at 300 K, without spin–orbit coupling. The plasma frequency is Drude's, unscreened. All electrons are taken to have one mean free path λ, which isn't calculated. Correlations that make electrons heavier are left out."], "structure": {"cell": {"a": 4.88, "c": 4.621}, "sites": [["Y", "2e", 0, 0.5, 0.5], ["Zr", "1a", 0, 0, 0], ["In", "1c", 0.5, 0.5, 0], ["C", "1b", 0, 0, 0.5]], "relaxed_in": "r²SCAN", "starting_structure": "a calculated one from the Alexandria database"}, "values": {"plasma_frequency_eV": 2.99, "rms_fermi_velocity_1e5_m_per_s": 4.25, "resistivity_times_mean_free_path_1e-16_ohm_m2": 23.8, "lowest_plasma_frequency_eV": 2.88, "highest_plasma_frequency_eV": 3.19, "resistivity_times_mean_free_path_along_best_axis_1e-16_ohm_m2": 21.3, "resistivity_times_mean_free_path_along_worst_axis_1e-16_ohm_m2": 25.3}, "ground_state": {"method": "r²SCAN", "program": "dft", "energy_above_hull_meV_per_atom": 87, "magnetic_order": "none"}, "notes_on_the_results": {"notes": ["The plasma frequency is 2.88 eV in the ab plane and 3.19 along c, with a root mean square of 2.99. On their own k-mesh, these sums have 0.42 states per eV and atom at the Fermi level.", "The resistivity times λ is 25.3 × 10⁻¹⁶ Ω m² in the ab plane and 21.3 along c, with a harmonic mean of 23.8."]}, "run_times": {"this_property": ["r²SCAN single point with band energies, 3 runs (5 atoms, 384 k-points): from 7 s (bands at 75 k-points) to 14 s (bands at 320 k-points) on 4 vCPUs, summing to 31 s.", "BoltzTraP2, band interpolation and Boltzmann transport, 2 runs (5 atoms, 2 bands): 3 s (75 irreducible k-points) and 3 s (180 irreducible k-points) on 4 vCPUs (Intel Xeon).", "Together these used 2.5 vCPU-minutes."]}}